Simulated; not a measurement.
{"formula": "Li3YBr6", "space_group": "C2/c", "property": "refractive index and optical absorption", "method": {"name": "r²SCAN+rVV10 by independent particles, moved to HSE06's gap, without excitons, local fields, phonons or spin–orbit coupling", "program": "dft", "known_error": "In our tests on 54 crystals with direct gaps over 1.2 eV, it missed the refractive index measured below the gap by 3% on average, while Abbe numbers were about a quarter too high, and absorption near the edge was often only half the measured."}, "notes": ["The onsets rest on HSE06's gap, which is too narrow in such halides, and leave out excitons, which lower a real edge and so take back part of that error. In our tests on five, that gap lay from 1.5 eV under the measured edge of absorption to 0.3 above it.", "Coordinates of k are in the reciprocal axes of the conventional cell.", "The remaining notes are on the crystal's structure and ground state.", "The gap of a halide in r²SCAN+rVV10 is typically 25 to 35% too narrow, by our tests."], "caution": "Some of these results are doubtful; see the notes after them.", "values": {"refractive_index_at_long_wavelengths": 1.85, "electronic_permittivity": 3.41, "refractive_index_at_589_nm": 1.88, "refractive_index_at_589_nm_by_polarisation": {"nearly perpendicular to the ab plane": 1.87, "at 4° from a": 1.89, "along b": 1.89}, "birefringence_at_long_wavelengths": 0.016, "birefringence_at_589_nm": 0.017, "abbe_number": 33, "onset_of_direct_absorption_at_1_per_μm_eV": 5.53, "onset_above_band_gap_eV": 0.24, "onset_of_direct_absorption_at_10_per_μm_eV": 5.74, "direct_absorption_at_589_nm_per_μm": 0, "efficiency_of_an_ideal_solar_cell_0.5_μm_thick_by_direct_absorption_percent": 0.0}, "structure": {"cell": {"a": 6.801, "b": 11.792, "c": 12.915, "beta": 99.99}, "sites": [["Li", "4e", 0, 0.5843, 0.25], ["Li", "8f", 0.2428, 0.4194, 0.5], ["Y", "4c", 0.25, 0.25, 0], ["Br", "8f", 0.1214, 0.4192, 0.1238], ["Br", "8f", 0.1285, 0.2558, 0.6233], ["Br", "8f", 0.1304, 0.0783, 0.1233]], "relaxed_in": "r²SCAN+rVV10", "starting_structure": "a calculated one from the Materials Project"}, "ground_state": {"method": "r²SCAN+rVV10", "program": "dft", "energy_above_hull_meV_per_atom": 5, "magnetic_order": "none"}, "notes_on_the_results": {"notes": ["Every transition is moved up by 0.76 eV, which makes the least direct gap 5.39 eV, as in HSE06. The band gap in HSE06 is 5.29 eV, and without phonons nothing is absorbed between the two.", "The transition across r²SCAN+rVV10's least direct gap, at the zone-boundary point k = (0, 1, 0), is forbidden or nearly so: its Kane energy 2|p|²/m is under 0.01 eV. The first transition at that point whose mean Kane energy is 1 eV or more lies 0.66 eV higher.", "Some polarisation reaches 1 per μm at 5.47 eV, and at 5.60 eV all of them do, a spread of 0.13 eV. The first polarisation lies at 30° from c and the last along b, 90° apart.", "Up to 12 eV, the mean ε₂, smoothed by 0.1 eV, has peaks of 4.5 at 6.4 eV, 5.6 at 8.2 eV, 5.4 at 9.6 eV and 4.9 at 11.3 eV.", "Spin–orbit coupling, which is left out, narrows the least direct gap by 0.06 eV, and may move the onsets by as much."]}, "run_times": {"this_property": ["HSE06 single point with band energies (20 atoms, 12 k-points, bands at 4 k-points): 25 s on 16 vCPUs (Intel Xeon).", "r²SCAN+rVV10 single point with independent-particle optics (20 atoms, 32 k-points, 8-point k-mesh for the optics, 165 bands, k·p interpolation between the k-points): 3.0 min on 4 vCPUs (Intel Xeon).", "r²SCAN+rVV10 single point with independent-particle optics (20 atoms, 32 k-points, 1 k-point for the optics, 62 empty bands): 17 s on 16 vCPUs (Intel Xeon).", "Together these used 23 vCPU-minutes."]}}